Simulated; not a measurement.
{"formula": "Mg2Au5", "space_group": "C2/c", "property": "electric field gradients and quadrupole couplings", "method": {"name": "r²SCAN", "program": "dft", "known_error": "These runs use's own PAW data, which differ from the ground state's."}, "notes": ["The gradients are for atoms at rest. Vzz is the tensor's principal value of largest size. A coupling is the size of eQVzz/h, for the isotope's tabulated quadrupole moment Q (Stone, IAEA, INDC(NDS)-0833, 2021). A site's number counts its element's sites in the structure's order.", "Spin–orbit coupling is left out, which can move the gradients at and beside Au. In our tests it moved some heavy elements' by next to nothing, and Bi's in Bi₂Se₃ by over half."], "caution": "Some of these results are doubtful; see the notes after them.", "values": {"sites": {"Mg": {"Vzz_1e21_V_per_m2": 0.22, "asymmetry": 0.91, "isotope": "25Mg", "quadrupole_coupling_size_MHz": 1.08, "highest_NQR_line_MHz": 0.289}, "Au1": {"Vzz_1e21_V_per_m2": -13.2, "asymmetry": 0.97, "Vzz_axis": "at 88° to its shortest bond (to Mg)", "isotope": "197Au", "quadrupole_coupling_size_MHz": 175, "highest_NQR_line_MHz": 99.9}, "Au2": {"Vzz_1e21_V_per_m2": 8.32, "asymmetry": 0.89, "Vzz_axis": "at 39° to its shortest bond (to Mg)", "isotope": "197Au", "quadrupole_coupling_size_MHz": 110, "highest_NQR_line_MHz": 61.9}, "Au3": {"Vzz_1e21_V_per_m2": -4.73, "asymmetry": 0.94, "Vzz_axis": "at 89° to its shortest bond (to Mg)", "isotope": "197Au", "quadrupole_coupling_size_MHz": 62.5, "highest_NQR_line_MHz": 35.6}}}, "structure": {"cell": {"a": 13.149, "b": 4.953, "c": 7.508, "beta": 93.09}, "sites": [["Mg", "8f", 0.0803, 0.1897, 0.1016], ["Au", "4e", 0, 0.6889, 0.25], ["Au", "8f", 0.1323, 0.3082, 0.4572], ["Au", "8f", 0.2134, 0.1816, 0.8174]], "relaxed_in": "r²SCAN", "starting_structure": "a calculated one from the Alexandria database"}, "ground_state": {"method": "r²SCAN", "program": "dft", "energy_above_hull_meV_per_atom": 34, "magnetic_order": "none"}, "notes_on_the_results": {"notes": ["By Löwdin's projections in the DFT code, Au1's d orbitals hold 9.80 electrons, and dxy + dx²−y² − (dxz + dyz)/2 − dz² is +0.02, with z along the axis of Vzz; Au2's d orbitals hold 9.80 electrons, and dxy + dx²−y² − (dxz + dyz)/2 − dz² is 0.00, with z along the axis of Vzz; Au3's d orbitals hold 9.80 electrons, and dxy + dx²−y² − (dxz + dyz)/2 − dz² is +0.01, with z along the axis of Vzz. These counts move charge from anions to cations, so they compare only between sites with like neighbours, and to about 0.03 electron. A positive imbalance makes Vzz more positive, but uneven p orbitals, which aren't counted, often outweigh it.", "The gradient at Au1, Au2 and Au3 is less sure than the known error says. Those of linear gold(I) were 11 to 38% too small, and those of square-planar gold(III) up to 1.9 mm/s off, most of all where the measured one is near zero.", "At Mg, a coarser mesh of k-points may change the gradient by up to a quarter, or by 0.04 × 10²¹ V/m² where it is small.", "Where the asymmetry is near 1, Vzz's sign and axis say little."]}, "run_times": {"this_property": ["r²SCAN single point with electric field gradients (14 atoms, 800 k-points): 69 s on 16 vCPUs (Intel Xeon).", "r²SCAN single point with electric field gradients on a coarser k-mesh as a check (14 atoms, 384 k-points): 97 s on 4 vCPUs (Intel Xeon).", "r²SCAN single point (14 atoms, 384 k-points): 17 s on 16 vCPUs (AMD EPYC).", "Together these used 29 vCPU-minutes."]}}